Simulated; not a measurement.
{"formula": "BaSrHfSnO6", "space_group": "F-43m", "property": "dielectric response", "method": {"name": "r²SCAN perturbation theory, at 0 K", "program": "dft"}, "notes": ["The indices and the reflectance, at normal incidence, hold well below the gap and above the vibrations, and the polarisability is by Clausius and Mossotti's relation.", "Tensors have x along a and y in the plane of a and b, and a Born tensor is that of the atom at its site's listed position, with a row for each direction of the field.", "The listed frequencies are harmonic, at Γ and transverse, with each degenerate set given once, and a negative one is imaginary. Stability away from Γ wasn't calculated.", "The values leave out spin–orbit coupling.", "The remaining notes are on the crystal's structure and ground state.", "The gap in r²SCAN is typically 20 to 30% too narrow, by our tests."], "caution": "Some of these results are doubtful; see the notes after them.", "values": {"static_permittivity": null, "electronic_permittivity": 4.05, "ionic_permittivity": null, "refractive_index": 2.01, "principal_refractive_indices": [2.012, 2.012, 2.012], "birefringence": 0.0, "reflectance_below_the_gap": 0.113, "electronic_polarisability_Å3_per_formula_unit": 16.8, "static_permittivity_tensor": null, "electronic_permittivity_tensor": [[4.05, 0, 0], [0, 4.05, 0], [0, 0, 4.05]], "born_charges_e": [{"site": "Ba", "mean": 2.72}, {"site": "Sr", "mean": 2.58}, {"site": "Hf", "mean": 5.38}, {"site": "Sn", "mean": 4.59}, {"site": "O", "mean": -2.55, "tensor": [[-3.78, 0, 0], [0, -1.93, -0.11], [0, -0.11, -1.93]]}], "infrared_active_frequencies_cm-1": [68, 124, 223, 275, 379, 617], "permittivity_that_each_adds": null, "other_optical_frequencies_cm-1": [-106, 229, 585, 816], "highest_polar_longitudinal_frequency_cm-1": 737}, "structure": {"cell": {"a": 8.242}, "sites": [["Ba", "4a", 0, 0, 0], ["Sr", "4b", 0.5, 0.5, 0.5], ["Hf", "4c", 0.25, 0.25, 0.25], ["Sn", "4d", 0.75, 0.75, 0.75], ["O", "24g", -0.0008, 0.25, 0.25]], "relaxed_in": "r²SCAN", "starting_structure": "a calculated one from the Materials Project"}, "ground_state": {"method": "r²SCAN", "program": "dft", "energy_above_hull_meV_per_atom": 19, "magnetic_order": "none"}, "notes_on_the_results": {"notes": ["The static permittivity is too unsure to count as a result. A vibration at Γ is imaginary, at 106i cm⁻¹, so in r²SCAN the crystal would distort, unless zero-point motion or heat holds it. The ions' response holds only at a minimum. Moving the atoms along the vibration at 106i cm⁻¹ would lower the space group to I-4, R3 or Cm, or further, depending on how its components are combined. As calculated, the static permittivity would be 42.4.", "The lowest optical vibration's kinetic energy is 100% O, and the highest one's 100% O."], "on_the_method": {"known_error": "In our tests against measurements, in r²SCAN, electronic permittivities under 5, in transition metals' compounds, were typically 10% off (4 crystals)."}}, "run_times": {"this_property": ["r²SCAN DFPT Γ-point phonons, permittivity and Born charges with their ground state (10 atoms, 4×4×4 k-mesh, further k-points of its own for the field's response): 55 s on 4 vCPUs (Intel Xeon)."]}}